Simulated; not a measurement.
{"formula": "Sr2CaPt2", "space_group": "Immm", "property": "Bader charges", "method": {"name": "r²SCAN, with Bader's analysis of the density", "program": "our DFT code", "known_error": "In our tests on over 100 crystals, our DFT code's and VASP's mean charges of an element differed by 0.01 e in the median, and by about 0.3 e at most, in perchlorates, where our DFT code's match a calculation with all the electrons."}, "notes": ["A Bader charge is not an oxidation state: in a salt it's usually smaller, and in an alloy it also counts how the atoms share the space.", "Our own script averages the atoms' charges, and gives any maximum of the density on a bond between two like atoms of a non-metal or metalloid to those atoms.", "Electrons between the atoms, as in an electride, count as an atom's unless the density has a maximum there.", "The values leave out spin–orbit coupling."], "structure": {"cell": {"a": 4.364, "b": 6.715, "c": 9.483}, "sites": [["Sr", "4i", 0, 0, 0.3021], ["Ca", "2b", 0, 0.5, 0.5], ["Pt", "4g", 0, 0.2964, 0]], "relaxed_in": "r²SCAN", "starting_structure": "a calculated one from the Alexandria database"}, "values": {"mean_charges_e": {"Sr": 1.28, "Ca": 1.24, "Pt": -1.9}, "mean_basin_volumes_Å3": {"Sr": 21.3, "Ca": 16.5, "Pt": 40.0}}, "ground_state": {"method": "r²SCAN", "program": "our DFT code", "energy_above_hull_meV_per_atom": 53, "magnetic_order": "none"}, "run_times": {"this_property": ["Our DFT code, r²SCAN single point with Bader charges (5 atoms, 648 k-points): 21 s on 4 vCPUs (Intel Xeon)."]}}